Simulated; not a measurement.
{"formula": "LiZnNbO4", "space_group": "P4_322", "property": "relaxed structure and ground state", "method": {"name": "r²SCAN+D4", "program": "dft", "in_general": "The crystal is relaxed with density functional theory in a plane-wave PAW code, using r²SCAN+D4, with spin. That is r²SCAN, a meta-GGA functional, with the D4 correction for dispersion forces. DFT starts from a learned potential's guess (PET-MAD or PET-OMat) where that lies near the starting structure, and from the starting structure too where the guess goes far. A few collinear magnetic orders are tried wherever a moment survives, and the relaxation keeps the starting symmetry unless such an order lowers it. All this is at 0 K, for perfectly ordered crystals, without zero-point energy, spin–orbit coupling or a Hubbard U. D4 adds an attraction between pairs of atoms, whose strength goes by their elements, their numbers of neighbours and their estimated charges, and a term for triples. For many elements the pairs' strength can change abruptly with the number of neighbours, which put steps of up to 40 meV per atom in the energies of their measured crystals as we scaled the cells. Such steps turned up with Be, Na, Mg, K, Ca, Cr, Mn, Fe, Co, Ni, Rb, Sr, Tc, Ru, Pd, In, Sn, Cs, Ba, Eu, Re, Os, Tl and Pb, though seldom with some of them. Smaller ones, of up to about 7 meV per atom, also turned up with some of the other elements, most often Mo and W."}, "structure": {"cell": {"a": 6.059, "c": 8.328}, "sites": [["Li", "4a", 0, 0.2147, 0], ["Zn", "4c", 0.2588, 0.2588, 0.625], ["Nb", "4b", 0.5, 0.2124, 0], ["O", "8d", 0.0159, 0.2624, 0.2524], ["O", "8d", 0.2654, 0.4812, 0.0154]], "relaxed_in": "r²SCAN+D4", "starting_structure": "a measured one from the Crystallography Open Database", "before_relaxation": {"space_group": "P4_322", "cell": {"a": 6.08, "c": 8.399}, "sites": [["Li", "4a", 0, 0.2254, 0], ["Zn", "4c", 0.2619, 0.2619, 0.625], ["Nb", "4b", 0.5, 0.2156, 0], ["O", "8d", 0.0186, 0.2637, 0.2549], ["O", "8d", 0.2679, 0.4794, 0.0172]]}}, "values": {"volume_Å3_per_atom": 10.92, "density_g_per_cm3": 4.98, "formation_energy_eV_per_atom": -2.503, "band_gap_eV": 3.44, "least_direct_gap_eV": 3.59, "magnetic_order": "none"}, "measured": ["Measured at an unlisted temperature: a = 6.080 Å and c = 8.399 Å (Marin et al., Journal of Solid State Chemistry 113, 413, 1994; COD 1544336). The relaxed volume is 1.5% smaller. In the measured cell, the relaxed fractional coordinates put every atom within 0.07 Å of its measured place."], "notes_on_the_results": {"notes": ["Relaxed LiZnNbO₄: space group P4_322, 28 atoms in the primitive cell, 10.92 Å³ per atom, 4.98 g/cm³", "Neighbours: Li has 6 O (2 at 1.99, 2 at 2.12 and 2 at 2.28 Å) [LiO₆ octahedron, uneven bonds, angles 79 to 106°]. Zn has 4 O (2 at 1.95 and 2 at 1.96 Å) [ZnO₄ tetrahedron]. Nb has 6 O (2 at 1.87, 2 at 1.98 and 2 at 2.17 Å) [NbO₆ octahedron, uneven bonds, angles 77 to 101°]. O1 has 1 Nb at 1.87 Å, 1 Zn at 1.95 Å and 2 Li at 1.99 and 2.12 Å. O2 has 1 Zn at 1.96 Å, 2 Nb at 1.98 and 2.17 Å and 1 Li at 2.28 Å. The shortest Li–Li distance is 2.78 Å, Li–Nb 3.00 Å, Nb–Nb 3.23 Å, Zn–Nb 3.37 Å, Li–Zn 3.43 Å and Zn–Zn 3.59 Å.", "Formation energy: −2.503 eV per atom, from bcc Li (space group Im-3m), hcp Zn (space group P6_3/mmc), bcc Nb (space group Im-3m) and O₂ molecules.", "Magnetism: no moments survive from a start with parallel spins.", "Band gap (r²SCAN+D4): 3.44 eV, indirect, from M to Γ. The least direct gap is 3.59 eV, at Γ."]}, "run_times": {"this_calculation": ["The learned potential PET-MAD, first guess at the structure, which DFT may not use (28 atoms): 12 s on 4 vCPUs (Intel Xeon).", "r²SCAN+D4 single point, 2 runs (28 atoms): 16 s (36 k-points, spin-polarised) and 29 s (150 k-points) on 4 vCPUs.", "r²SCAN+D4 relaxation (28 atoms, 36 k-points, 6 steps): 14 s on 16 vCPUs (Intel Xeon).", "r²SCAN+D4 single point with band energies, 2 runs (28 atoms, 36 k-points): 7 s (bands at 22 k-points) and 17 s (bands at 65 k-points) on 16 vCPUs.", "r²SCAN+D4 single point with band energies (28 atoms, 36 k-points, bands at 12 k-points): 13 s on 4 vCPUs (AMD EPYC).", "Together these used 15 vCPU-minutes."]}}